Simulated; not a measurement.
{"formula": "RbGaHfSe3", "space_group": "P2_1/m", "property": "refractive index and optical absorption", "method": {"name": "r²SCAN+rVV10 by independent particles, moved to HSE06's gap, without excitons, local fields, phonons or spin–orbit coupling", "program": "dft", "known_error": "In our tests on 54 crystals with direct gaps over 1.2 eV, it missed the refractive index measured below the gap by 3% on average, while Abbe numbers were about a quarter too high, and absorption near the edge was often only half the measured."}, "caution": "Some of these results are doubtful; see the notes after them.", "values": {"refractive_index_at_long_wavelengths": 2.88, "electronic_permittivity": 8.36, "refractive_index_at_589_nm": 3.83, "refractive_index_at_589_nm_by_polarisation": {"at 28° from a": 2.69, "at 39° from c": 4.18, "along b": 4.62}, "birefringence_at_long_wavelengths": 0.663, "birefringence_at_589_nm": 1.933, "abbe_number": null, "onset_of_direct_absorption_at_1_per_μm_eV": 0.91, "onset_above_band_gap_eV": 0.42, "onset_of_direct_absorption_at_10_per_μm_eV": 2.1, "direct_absorption_at_589_nm_per_μm": 10, "efficiency_of_an_ideal_solar_cell_0.5_μm_thick_by_direct_absorption_percent": 10.0}, "structure": {"cell": {"a": 8.214, "b": 3.83, "c": 10.858, "beta": 101.03}, "sites": [["Rb", "2e", 0.2298, 0.25, 0.3122], ["Ga", "2e", 0.1082, 0.25, 0.6058], ["Hf", "2e", 0.6473, 0.25, 0.1415], ["Se", "2e", 0.1259, 0.25, 0.8551], ["Se", "2e", 0.5895, 0.25, 0.8856], ["Se", "2e", 0.6675, 0.25, 0.3836]], "relaxed_in": "r²SCAN+rVV10", "starting_structure": "a calculated one from the Open Quantum Materials Database"}, "ground_state": {"method": "r²SCAN+rVV10", "program": "dft", "energy_above_hull_meV_per_atom": 61, "magnetic_order": "none"}, "notes_on_the_results": {"notes": ["Every transition is moved up by 0.28 eV, which makes the least direct gap 0.53 eV, as in HSE06. The band gap in HSE06 is 0.49 eV, and without phonons nothing is absorbed between the two.", "The transition across r²SCAN+rVV10's least direct gap, at Γ, is forbidden or nearly so: its Kane energy 2|p|²/m is under 0.01 eV. The first transition at that point whose mean Kane energy is 1 eV or more lies 1.55 eV higher.", "Direct absorption that is under 1 per μm, but can still matter in a thick piece, begins at the least direct gap of 0.53 eV.", "Some polarisation reaches 1 per μm at 0.61 eV, and at 2.18 eV all of them do, a spread of 1.57 eV. The first polarisation lies along b and the last at 27° from a, 90° apart. In between, the strongest absorption falls back to 1.7 per μm, at 0.98 eV.", "Up to 8 eV, the mean ε₂, smoothed by 0.1 eV, has 5 peaks, of which the lowest in energy and the most prominent are 0.69 at 1.0 eV, 7.3 at 2.5 eV, 7.5 at 3.8 eV and 8.8 at 5.8 eV.", "Light of 589 nm lies above the direct gap, so the index there is the real part of a complex one, which we haven't tested and which can change fast with the wavelength. The mean index doesn't rise from 656 nm to 486, where it is 3.35 and 3.18, so it has no Abbe number.", "The mean indices, the absorption, its onsets and the efficiency are from n and k averaged over the three principal polarisations, whose permittivities are the eigenvalues of the complex tensor. The electronic permittivity is the mean of those eigenvalues in the static limit, and so needn't be the mean index squared. At 589 nm the three polarisations have indices of 2.69, 4.18 and 4.62, and coefficients 4πk/λ of 0.36, 12 and 19 per μm. The onsets that are given for single polarisations are for linear ones, which needn't be these. Where the polarisations differ much, a real film or powder can be far from their mean, depending on its grains' size and orientation.", "Sunlight (AM1.5G) offers 66.8 mA/cm² above the band gap of 0.49 eV, of which a film 500 nm thick on a mirror, with no reflection at its front, absorbs 48.4. With only the radiative loss of a perfect absorber with that gap, a film's efficiency would be 10.0%. That is as uncertain as the absorption near the edge.", "The shift exceeds the gap that it corrects, so the strength of the absorption near the edge is uncertain.", "The onsets share the error of HSE06's gap. In our tests on 27 semiconductors to which it gave under 1 eV, HSE06 missed the measured gap by 0.2 eV on average.", "The remaining notes are on the crystal's structure and ground state.", "Started from a learned potential's guess instead, DFT relaxes the crystal into another form, with space group P2_1/m and 27.65 Å³ per atom, which is 17 meV per atom lower, and which the energy above the hull doesn't count.", "In r²SCAN+rVV10, a gap as narrow as this crystal's is often half the real one, or less."]}, "run_times": {"this_property": ["HSE06 single point with band energies, 2 runs (12 atoms, 48 k-points): 22 s (bands at 4 k-points) and 27 s (bands at 6 k-points) on 16 vCPUs (AMD EPYC).", "r²SCAN+rVV10 single point with independent-particle optics (12 atoms, 100 k-points, 50-point k-mesh for the optics, 166 bands, k·p interpolation between the k-points): 26 s on 16 vCPUs (AMD EPYC).", "r²SCAN+rVV10 single point with independent-particle optics (12 atoms, 100 k-points, 1 k-point for the optics, 26 empty bands): 12 s on 16 vCPUs (AMD EPYC).", "Together these used 23 vCPU-minutes."]}}